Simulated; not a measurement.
{"formula": "Rb2AgPSe4", "space_group": "P-1", "property": "refractive index and optical absorption", "method": {"name": "r²SCAN+rVV10 by independent particles, moved to HSE06's gap, without excitons, local fields, phonons or spin–orbit coupling", "program": "dft", "known_error": "In our tests on 54 crystals with direct gaps over 1.2 eV, it missed the refractive index measured below the gap by 3% on average, while Abbe numbers were about a quarter too high, and absorption near the edge was often only half the measured."}, "notes": ["Local fields, which are strong in a molecule or a molecular ion, would lower the index most along its bonds, and can halve the birefringence.", "The onsets share the error of HSE06's gap. In our tests on 80 compounds of Cu or Ag, HSE06 missed the measured gap by 0.35 eV on average, and was usually too narrow.", "The remaining notes are on the crystal's structure and ground state.", "r²SCAN+rVV10 puts Cu's and Ag's filled d levels too high, so such a compound's gap is typically 0.6 to 1.1 eV too narrow, and can close."], "values": {"refractive_index_at_long_wavelengths": 2.23, "electronic_permittivity": 4.98, "refractive_index_at_589_nm": 2.4, "refractive_index_at_589_nm_by_polarisation": {"at 30° from b": 2.35, "at 49° from c": 2.37, "at 19° from a": 2.47}, "birefringence_at_long_wavelengths": 0.076, "birefringence_at_589_nm": 0.116, "abbe_number": null, "onset_of_direct_absorption_at_1_per_μm_eV": 2.57, "onset_above_band_gap_eV": 0.23, "onset_of_direct_absorption_at_10_per_μm_eV": 3.29, "direct_absorption_at_589_nm_per_μm": 0, "efficiency_of_an_ideal_solar_cell_0.5_μm_thick_by_direct_absorption_percent": 10.3}, "structure": {"cell": {"a": 6.899, "b": 7.135, "c": 11.286, "alpha": 94.96, "beta": 107.94, "gamma": 111.48}, "sites": [["Rb", "2i", 0.0597, 0.0152, 0.3074], ["Rb", "2i", 0.3561, 0.731, 0.1049], ["Ag", "2i", 0.2894, 0.583, 0.416], ["P", "2i", 0.367, 0.6513, 0.7341], ["Se", "2i", 0.0661, 0.574, 0.7878], ["Se", "2i", 0.3343, 0.362, 0.6208], ["Se", "2i", 0.3294, 0.2194, 0.0924], ["Se", "2i", 0.3785, 0.8806, 0.6126]], "relaxed_in": "r²SCAN+rVV10", "starting_structure": "a guess, made by putting other elements into another crystal's structure, and relaxing or resizing it with learned potentials"}, "ground_state": {"method": "r²SCAN+rVV10", "program": "dft", "energy_above_hull_meV_per_atom": 2, "magnetic_order": "none"}, "notes_on_the_results": {"notes": ["Every transition is moved up by 0.63 eV, which makes the least direct gap 2.41 eV, as in HSE06. The band gap in HSE06 is 2.34 eV, and without phonons nothing is absorbed between the two.", "The transition across r²SCAN+rVV10's least direct gap, at Γ, is forbidden or nearly so: its Kane energy 2|p|²/m is under 0.01 eV. The first transition at that point whose mean Kane energy is 1 eV or more lies 0.17 eV higher.", "Some polarisation reaches 1 per μm at 2.55 eV, and at 2.67 eV all of them do, a spread of 0.12 eV. The first polarisation lies at 40° from c and the last at 51° from a, 88° apart.", "Up to 9 eV, the mean ε₂, smoothed by 0.1 eV, has peaks of 4.7 at 4.7 eV, 5.4 at 5.7 eV and 6.9 at 7.6 eV.", "The mean index rises by 0.2652 from 656 to 486 nm, for an Abbe number of 5.3, which doesn't count, since the crystal absorbs at or near those wavelengths.", "Sunlight (AM1.5G) offers 8.3 mA/cm² above the band gap of 2.34 eV, of which a film 500 nm thick on a mirror, with no reflection at its front, absorbs 5.5 by direct transitions. With only the radiative loss of a perfect absorber with that gap, a film's efficiency would be 10.3%."]}, "run_times": {"this_property": ["HSE06 single point with band energies (16 atoms, 24 k-points, bands at 4 k-points): 49 s on 32 vCPUs (Intel Xeon).", "r²SCAN+rVV10 single point with independent-particle optics (16 atoms, 40 k-points, 190 bands, k·p interpolation between the k-points): 30 s on 16 vCPUs (AMD EPYC).", "r²SCAN+rVV10 single point with independent-particle optics (16 atoms, 40 k-points, 1 k-point for the optics, 31 empty bands): 30 s on 16 vCPUs (Intel Xeon).", "Together these used 42 vCPU-minutes."]}}